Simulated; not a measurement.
{"formula": "BaRhIrCu", "space_group": "R3m", "property": "plasma frequency and Fermi velocity", "method": {"name": "r²SCAN", "program": "The DFT code and BoltzTraP2 26.3.1", "known_error": "In our tests on 28 metals, its plasma frequencies missed the measured ones by 13% in the median and were mostly too high, most of all in the magnets Fe and FeSn, at 1.7 and 2.6 times the measured."}, "notes": ["BoltzTraP2 interpolated the bands from 264 irreducible k-points. The sums over the Fermi surface are at 300 K, without spin–orbit coupling. The plasma frequency is Drude's, unscreened. All electrons are taken to have one mean free path λ, which isn't calculated. Correlations that make electrons heavier are left out.", "These are the figures of the magnetic order that is given, and can change much with that order.", "The remaining notes are on the crystal's structure and ground state.", "The magnetic orders were compared without spin–orbit coupling, which is strong on Rh and Ir, and can change which is lowest.", "r²SCAN can give a metal moments that are too large, or that the real one lacks, and can choose the wrong order."], "caution": "The crystal's structure or ground state is in some doubt; see the notes after the results.", "structure": {"cell": {"a": 4.362, "c": 16.522}, "sites": [["Ba", "3a", 0, 0, 0], ["Rh", "3a", 0, 0, 0.1837], ["Ir", "3a", 0, 0, 0.5089], ["Cu", "3a", 0, 0, 0.8163]], "relaxed_in": "r²SCAN", "starting_structure": "a calculated one from the Alexandria database"}, "values": {"plasma_frequency_eV": 4.0, "rms_fermi_velocity_1e5_m_per_s": 4.73, "resistivity_times_mean_free_path_1e-16_ohm_m2": 17.6, "lowest_plasma_frequency_eV": 1.49, "highest_plasma_frequency_eV": 4.78, "resistivity_times_mean_free_path_along_best_axis_1e-16_ohm_m2": 12.2, "resistivity_times_mean_free_path_along_worst_axis_1e-16_ohm_m2": 157, "spin_polarisation_of_current_percent": 14}, "ground_state": {"method": "r²SCAN", "program": "dft", "energy_above_hull_meV_per_atom": 36, "magnetic_order": "ferromagnetic", "kind_of_order_is_decided_in_this_method": false}, "notes_on_the_results": {"notes": ["The plasma frequency is 4.78 eV in the ab plane and 1.49 along c, with a root mean square of 4.00.", "The resistivity times λ is 12.2 × 10⁻¹⁶ Ω m² in the ab plane and 157 along c, with a harmonic mean of 17.6.", "The mean plasma frequency is 3.02 eV for the majority spin and 2.62 eV for the minority spin, which add in squares. In these sums the two spins have 0.15 and 0.47 states per eV and atom, with root-mean-square velocities of 7.26 and 3.56 × 10⁵ m/s. With one relaxation time, the current's spin polarisation is 14%, in favour of the majority spin.", "The remaining notes are on the crystal's structure and ground state.", "The magnetic order is undecided, since the lowest states are too close to rank with confidence."]}, "run_times": {"this_property": ["r²SCAN single point with band energies, 3 runs (4 atoms, 2,704 k-points, spin-polarised): from 21 s (bands at 101 k-points) to 31 s (bands at 320 k-points) on 16 vCPUs (AMD EPYC), summing to 78 s.", "BoltzTraP2, band interpolation and Boltzmann transport, 2 runs (4 atoms, 5 bands): 13 s (101 irreducible k-points) and 13 s (264 irreducible k-points) on 4 vCPUs (AMD EPYC).", "Together these used 23 vCPU-minutes."]}}